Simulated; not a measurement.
{"formula": "Sc2SiSe", "space_group": "Cmcm", "property": "orbital make-up of the electronic states", "method": {"name": "r²SCAN, with Löwdin's projections of the states", "program": "our DFT code", "known_error": "In our tests on 61 crystals, our DFT code and VASP agreed within 0.05 eV on a centre and 1 point on a share nine times in ten, but another choice of orbitals often changes a share by 10 to 60% of itself, and typically moves a centre by 0.1 eV, or by 0.3 for an early metal's d and 0.7 for a metal's p."}, "notes": ["Our DFT code projects the states on free atoms' orbitals, made orthogonal by Löwdin's method, and our own script averages over energy, so counts and shares are approximate.", "A shell's centre is the mean energy of the middle 80% of its filled states, over all its element's atoms, and its marks are the means around their 10% and 90% points. Its count includes its share of the bonds, so a formally empty shell has one too.", "Energies are from the Fermi level, and states are counted down to −17 eV. A shell may have gaps between its marks, so its centre is a mean and needn't be a level. Weight in a distant band can pull a mark far out, and the centre too.", "Densities of states are of both spins, and are converged to about 5%, except beside narrow peaks and in dips. Those at the Fermi level are averaged over about 0.1 eV, so beside a steep edge they take in its tail.", "The rest of the states lies in shells that aren't named, such as most elements' outer s, or in no orbital, as between the atoms. Most metals' empty p shells aren't projected on, so their neighbours' counts and shares take in part of that weight.", "The d shell of Sc is wide enough to take in part of the neighbours' states, so its weight in the filled states and at the Fermi level can be too high.", "These states are calculated without spin–orbit coupling, which would split Se 4p."], "values": {"filled_shells": {"Sc 3d": {"electrons_per_atom": 2.0, "centre_eV": -2.48, "lower_mark_eV": -7.1, "upper_mark_eV": -0.3}, "Si 3p": {"electrons_per_atom": 3.1, "centre_eV": -3.33, "lower_mark_eV": -6.9, "upper_mark_eV": -1.4}, "Se 4p": {"electrons_per_atom": 4.7, "centre_eV": -4.68, "lower_mark_eV": -6.1, "upper_mark_eV": -3.4}}, "states_at_the_fermi_level_per_eV_per_atom": 0.45, "mean_states_per_eV_per_atom_in_ranges_from_the_fermi_level": {"−1.5 to 0 eV": 0.38, "−0.3 to 0 eV": 0.47, "0 to 0.3 eV": 0.43, "0 to 1.5 eV": 0.66}, "shares_at_the_fermi_level_percent": {"Sc 3d": 83, "Si 3p": 6, "Se 4p": 3, "the rest": 7}, "states_at_the_fermi_level_per_eV_per_atom_of_its_element": {"Sc 3d": 0.74, "Si 3p": 0.12, "Se 4p": 0.053}}, "structure": {"cell": {"a": 3.881, "b": 21.044, "c": 3.757}, "sites": [["Sc", "4c", 0, 0.0634, 0.25], ["Sc", "4c", 0, 0.3306, 0.25], ["Si", "4c", 0, 0.46, 0.25], ["Se", "4c", 0, 0.1918, 0.25]], "relaxed_in": "r²SCAN", "starting_structure": "a calculated one from the Alexandria database"}, "ground_state": {"method": "r²SCAN", "program": "our DFT code", "energy_above_hull_meV_per_atom": 4, "magnetic_order": "none"}, "notes_on_the_results": {"notes": ["Within 1.5 eV of the Fermi level the density of states, per eV and atom and averaged over about 0.1 eV, is highest (1.30) at the upper end of that range. Within 1.5 eV of the Fermi level it is lowest (0.10) at the lower end of that range."]}, "run_times": {"this_property": ["Our DFT code, r²SCAN single point with density of states (8 atoms, 810 k-points, 5,202-point k-mesh for the density of states): 34 s on 16 vCPUs (AMD EPYC)."]}}